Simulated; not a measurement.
{"formula": "Mg8Ag", "space_group": "I4/mmm", "property": "orbital make-up of the electronic states", "method": {"name": "r²SCAN, with Löwdin's projections of the states", "program": "our DFT code", "known_error": "In our tests on 61 crystals, our DFT code and VASP agreed within 0.05 eV on a centre and 1 point on a share nine times in ten, but another choice of orbitals often changes a share by 10 to 60% of itself, and typically moves a centre by 0.1 eV, or by 0.3 for an early metal's d and 0.7 for a metal's p."}, "notes": ["Our DFT code projects the states on free atoms' orbitals, made orthogonal by Löwdin's method, and our own script averages over energy, so counts and shares are approximate.", "A shell's centre is the mean energy of the middle 80% of its filled states, over all its element's atoms, and its marks are the means around their 10% and 90% points. Its count includes its share of the bonds, so a formally empty shell has one too.", "Energies are from the Fermi level, and states are counted down to −12 eV. A shell may have gaps between its marks, so its centre is a mean and needn't be a level. Weight in a distant band can pull a mark far out, and the centre too.", "Densities of states are of both spins, and are converged to about 5%, except beside narrow peaks and in dips. Those at the Fermi level are averaged over about 0.1 eV, so beside a steep edge they take in its tail."], "caution": "Some of these results are doubtful; see the notes after them.", "values": {"filled_shells": {"Ag 4d": {"electrons_per_atom": 9.9, "centre_eV": -5.28, "lower_mark_eV": -5.6, "upper_mark_eV": -4.8}}, "states_at_the_fermi_level_per_eV_per_atom": 0.38, "mean_states_per_eV_per_atom_in_ranges_from_the_fermi_level": {"−1.5 to 0 eV": 0.35, "−0.3 to 0 eV": 0.36, "0 to 0.3 eV": 0.38, "0 to 1.5 eV": 0.4}, "shares_at_the_fermi_level_percent": {"Ag 4d": 1, "the rest": 99}, "states_at_the_fermi_level_per_eV_per_atom_of_its_element": {"Ag 4d": 0.036}}, "structure": {"cell": {"a": 9.778, "c": 4.022}, "sites": [["Mg", "8h", 0.3403, 0.3403, 0], ["Mg", "8i", 0.3312, 0, 0], ["Ag", "2a", 0, 0, 0]], "relaxed_in": "r²SCAN", "starting_structure": "a calculated one from the Alexandria database"}, "ground_state": {"method": "r²SCAN", "program": "our DFT code", "energy_above_hull_meV_per_atom": 45, "magnetic_order": "none"}, "notes_on_the_results": {"notes": ["Within 1.5 eV of the Fermi level the density of states, per eV and atom and averaged over about 0.1 eV, is highest (0.48) at +1.35 eV. Within 1.5 eV of the Fermi level it is lowest (0.32) at −0.85 eV.", "The rest of the states lies in shells that aren't named, such as most elements' outer s, or in no orbital, as between the atoms. At the Fermi level it is so large that the named shells are a poor description. Most metals' empty p shells aren't projected on, so their neighbours' counts and shares take in part of that weight.", "The remaining notes are on the crystal's structure and ground state.", "The crystal's relaxation moved far from the starting structure."]}, "run_times": {"this_property": ["Our DFT code, r²SCAN single point with density of states (9 atoms, 10×10×10 k-mesh, 18×18×18 k-mesh for the density of states): 19 s on 16 vCPUs (AMD EPYC)."]}}